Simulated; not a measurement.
{"property": "capture of carriers at a defect's level", "host": "monoclinic HfO₂", "formula": "HfO2", "space_group": "P2_1/c", "defect": "Sr on a site of Hf next to an interstitial F", "symbol": "Sr_Hf–F_i", "level": "(0/-1)", "series": ["Capture at the levels of Sr_Hf–F_i in monoclinic HfO₂", "Capture at the (0/-1) level of Sr_Hf in monoclinic HfO₂, alone and with a neighbouring defect", "Capture at the (0/-1) level of F_i in monoclinic HfO₂, alone and with a neighbouring defect"], "method": "Every value is calculated by DFT, and not measured, in our plane-wave PAW DFT code. Each is under its method's name: the screened hybrid HSE06; DD-r²SCAN, which is r²SCAN with a share of 1/ε∞ = 0.22 of unscreened exact exchange; the middle-range hybrid HISS; or plain r²SCAN, whose gap is too narrow. The cell has 144 sites, on r²SCAN's lattice, with one mean-value k-point and smooth cutoffs centred on 510 eV (HSE06 and HISS) and 570 eV (DD-r²SCAN and r²SCAN). Each charge's start came from a search of many sites, shapes and spins in r²SCAN and HSE06, on an earlier build. HSE06 relaxed those starts. To find two states that a downhill path joins, one charge's structure is then given the other charge and relaxed. Each method relaxed both states at those spins, and followed each along the line through the minima, with closed shells kept unpolarised. Lower electronic states were searched for at both minima's structures, and not at the other points. The points take a looser SCF tolerance than the default, which moved a test's energy by under 0.2 meV. Where the carrier leaves its orbital on the defect, the difference of the two curves is extended as a straight line. Levels have Kumagai and Oba's correction (Phys. Rev. B 89, 195205), and count from that method's own band edges. The ions beyond the cell are added, as a second vibration that a point charge displaces, to the relaxation energies, Huang–Rhys factors, light, barriers and cross-sections. Cross-sections follow Alkauskas, Yan and Van de Walle (Phys. Rev. B 90, 075202), on each method's anharmonic curves. All take HSE06's electron–phonon coupling with the bands within 26 meV of the edge, uncorrected for the cell's charge, and a point charge's Sommerfeld factor at HSE06's harmonic mean mass. That analysis is by our own code. There is no spin–orbit coupling, dispersion term, vibrational entropy or narrowing of the gap by vibrations.", "lab_check": {"result": "This kind missed most of the marks that were set before it was compared with measurements. Only its levels passed. The figures are HSE06's, mostly for Si, Ge and GaN, and no gate oxide or silicon nitride was checked.", "levels": "Passed in HSE06 and DD-r²SCAN, and missed in the other two. 55 of 57 were found, and missed by 0.13 eV on average (10% of the gap), and by up to 0.67. DD-r²SCAN's missed by 0.13, HISS's by 0.18 and r²SCAN's by 0.28. Differences within a host missed by 0.14 eV, which is 90% of their mean size, though those over 0.2 eV had the right sign in 93% of pairs. The only three in oxides (Ga₂O₃ and ZnO) were all about 0.4 eV too shallow (34 to 71% of their depth). HSE06's gaps of GaN and AlN are 8% too narrow, and the other hybrids' 5 to 16% too wide. Oxides' gaps may be further off.", "relaxation_energies": "Missed. 20 were too large by 0.17 eV on average (53% of the measured mean), as an offset and not a factor, and the other hybrids' were larger still. In GaN about 0.07 eV of that comes from how the measured ones are defined. Changes within a host were good to 28%, and those over 0.1 eV had the right sign in 96% of pairs. Ten phonon energies were 37% too low, largely as they leave out the ions beyond the cell.", "light": "Missed. All 16 energies were too low, by 0.45 eV on average (17%; DD-r²SCAN's missed by 12% and HISS's by 11%) and by up to 1.3 in ZnO, though changes over 0.2 eV within a host all had the right sign. Ten widths in GaN were within 11% on average, but their order was unreliable.", "cross_sections": "Missed badly. 30 of 44 got a value. The 16 that release under three times their relaxation energy were off by a median factor of 10, and by up to 10⁵. The other 14 were off by a median factor of about 6,000, and by up to 10¹⁰ or more, nearly all too low, as were all 7 at attractive centres.", "barriers": "Missed. The cross-sections' own had a value for only 11, which missed by 0.02 eV on average, or as much as their size. Of the 16 classical barriers on the curves, 8 were under 0.1 eV, and the rest were 0.12 to 2.3 eV. So a high barrier or a small cross-section here doesn't show that the real capture is slow."}, "known_error": "A random sample, of 69 levels of 25 defects, was repeated in HSE06 in a cell about twice as large, at one k-point. In gaps over 2 eV the levels moved by 0.3% of the gap on average, the relaxation energies by 1.5% of their mean and the barriers by 5% of theirs. In narrower gaps those were 1.3%, 7% and 27%, the last mostly in a few cases. Cross-sections typically moved under twofold, but at worst by over 10⁵ (in Ge). By the later, fuller set of those repeats, about one in nine distances between the minima, and one in seven Huang–Rhys factors, moved by 10% or more. Searching 26 crossings in all coordinates changed their barriers by about 20% of their mean, and lowered 5 by over 0.1 eV. In a small cell, VASP's HSE06 repeated 172 sums of the two relaxation energies to 0.3% of their mean in the wider gaps, and to 0.5% in the narrower. In one more it ended in another electronic state, and was 55% higher. A barrier that rests on an extended curve is rough. Searching 61 defects again, with three times the random moves, found a lower state at 7 of their 183 stable charges (4%).", "definitions": "Q is the mass-weighted distance along the straight line from the higher charge's minimum (x = 0) to the lower's (x = 1). A charge's relaxation energy is its energy at the other's structure above its own minimum. Its phonon energy is from the cell's curvature along Q about that minimum, and its Huang–Rhys factor counts the phonons in its relaxation. A barrier on the curves is the least classical energy at which the two states meet, with the carrier at its band's edge. Tunnelling or a crossing off the line can make a real activation energy far lower, and a repulsive centre's field adds to it. Marcus's is (released − λ)²/4λ, for the mean relaxation energy λ, where the two are within twofold. A capture is inverted if it releases more than the final charge's relaxation energy. Light's energies are vertical ones, between the level and that band's edge. They're given where they lie in the gap and both charges keep the carrier on the defect, and don't show that it glows. A width is at half height, for a Gaussian. It takes one vibration along the line for all those in the cell, and so is narrower than they would give wherever soft and stiff ones both take part. A cross-section is for direct capture by many phonons alone, into one final structure, and is the coefficient over √(3kT/m), with the density-of-states mass. It leaves out capture through excited or hydrogen-like states, other vibrations, Auger capture and light, so a real one can be far larger. The carrier is taken to be in its band, though many oxides trap holes by themselves. A host's atom between the sites, with an empty site beside it, has sometimes just swung aside by about 1 Å, with its bonds whole. A small v is a vacancy.", "notes_with_values_in_HSE06_unless_they_name_another_method": ["In this host HSE06 traps a hole with no defect, about 0.11 eV from its band's edge. So a defect binds one only by as much as its level is deeper than that.", "Some of these results are doubtful; see the notes after them."], "band_gap_eV": {"HSE06": 5.72, "DD-r²SCAN": 6.58, "HISS": 6.58, "r²SCAN": 4.59}, "level_above_valence_band_eV": {"HSE06": 0.67, "DD-r²SCAN": 1.16, "HISS": 1.21}, "distance_between_the_minima_u½Å": {"HSE06": 3.59, "DD-r²SCAN": 3.75, "HISS": 3.84}, "longest_move_of_an_atom_Å": {"HSE06": 0.17, "DD-r²SCAN": 0.18, "HISS": 0.19}, "part_of_each_relaxation_energy_from_ions_beyond_the_cell_eV": 0.28, "states": [{"charge": 0, "net_spin_μB": 1, "structure_in_HSE06": "One O lies between the sites, with 1 O at 1.45 Å, 2 Hf at 2.16 to 2.19 Å and 1 Sr at 2.61 Å. One F lies 0.75 Å from a 3-fold site of O, with 2 Hf at 2.11 to 2.15 Å, 4 O at 2.34 to 2.62 Å and 1 Sr at 2.35 Å. One Sr lies on a 7-fold site of Hf, with 7 O at 2.26 to 2.61 Å and 1 F at 2.35 Å.", "relaxation_is_a_rough_one_from_an_extended_curve_in": "HSE06, DD-r²SCAN and HISS", "relaxation_energy_eV": {"HSE06": 1.13, "DD-r²SCAN": 1.2, "HISS": 1.41}, "phonon_energy_meV": {"HSE06": 24, "DD-r²SCAN": 25, "HISS": 26}, "Huang_Rhys_factor": {"HSE06": 38.0, "DD-r²SCAN": 40.0, "HISS": 48.0}}, {"charge": -1, "net_spin_μB": 0, "structure_in_HSE06": "One O lies between the sites, with 1 O at 1.45 Å, 2 Hf at 2.16 to 2.19 Å and 1 Sr at 2.63 Å. One F lies 0.78 Å from a 3-fold site of O, with 2 Hf at 2.10 to 2.17 Å, 1 Sr at 2.35 Å and 4 O at 2.35 to 2.59 Å. One Sr lies on a 7-fold site of Hf, with 7 O at 2.27 to 2.63 Å and 1 F at 2.35 Å.", "relaxation_energy_eV": {"HSE06": 1.35, "DD-r²SCAN": 1.44, "HISS": 1.51}, "phonon_energy_meV": {"HSE06": 27, "DD-r²SCAN": 27, "HISS": 28}, "Huang_Rhys_factor": {"HSE06": 43.0, "DD-r²SCAN": 46.0, "HISS": 48.0}}], "electron_capture": {"reaction": "Sr_Hf–F_i(0) + e⁻ → Sr_Hf–F_i(-1)", "centre": "neutral", "energy_released_eV": {"HSE06": 5.05, "DD-r²SCAN": 5.42, "HISS": 5.36}, "barrier_on_the_curves_eV": {"HSE06": "over 2.5", "DD-r²SCAN": "over 2.5", "HISS": "over 2.5"}, "Marcus's_barrier_eV": {"HSE06": "over 2.5", "DD-r²SCAN": "over 2.5", "HISS": "over 2.5"}, "emitted_light_eV": {"HSE06": 3.7, "DD-r²SCAN": 3.98, "HISS": 3.85}, "its_width_at_0_K_eV": {"HSE06": 0.54, "DD-r²SCAN": 0.54, "HISS": 0.55}, "doubts_on_the_cross_section": "In HSE06 the capture releases over three times its relaxation energy, where one vibration gives far too little, and other routes usually take over. The coupling along the line is very weak, as it is where symmetry forbids it, so other vibrations, or a band just past the edge, may carry the capture.", "direct_multiphonon_cross_section_at_300_K_cm²": {"HSE06": "under 1e-24", "DD-r²SCAN": "under 1e-24", "HISS": "under 1e-24"}, "in_HSE06": {"coupling_eV_per_u½Å": 0.0012, "coupling_taken_at": "Sr_Hf–F_i(0)", "Sommerfeld_factor_at_300_K": 1.0}}, "hole_capture": {"reaction": "Sr_Hf–F_i(-1) + h⁺ → Sr_Hf–F_i(0)", "centre": "attractive", "energy_released_eV": {"HSE06": 0.67, "DD-r²SCAN": 1.16, "HISS": 1.21}, "barrier_rests_on_an_extended_curve_in": "HSE06, DD-r²SCAN and HISS", "barrier_on_the_curves_eV": {"HSE06": 0.05, "DD-r²SCAN": 0.0, "HISS": 0.01}, "Marcus's_barrier_eV": {"HSE06": 0.07, "DD-r²SCAN": 0.0, "HISS": 0.01}, "absorbed_light_that_frees_the_carrier_eV": {"HSE06": 2.02, "DD-r²SCAN": 2.6, "HISS": 2.72}, "doubts_on_the_cross_section": "A value over 1.4e-14 cm² passes what s-wave scattering allows at 300 K, so it only shows that the capture is very fast.", "direct_multiphonon_cross_section_at_300_K_cm²": {"HSE06": 2.6e-13, "DD-r²SCAN": 2e-12, "HISS": 1.4e-12}, "its_range_among_the_hybrids_in_decades": 0.9, "in_HSE06": {"coupling_eV_per_u½Å": 0.05, "coupling_taken_at": "Sr_Hf–F_i(0)", "Sommerfeld_factor_at_300_K": 15.0, "coefficient_at_300_K_cm³_per_s": 1.7e-06, "cross_section_cm²": {"150 K": 3.1e-13, "450 K": 2.2e-13}, "its_activation_energy_near_300_K_eV": -0.01}}, "agreement_between_methods": {"the_level_lies": {"in the gap's lower half": "HSE06, DD-r²SCAN and HISS"}, "the_lower_barrier_on_the_curves_is": {"the hole's": "HSE06, DD-r²SCAN and HISS"}, "the_electron's_capture_is": {"inverted": "HSE06, DD-r²SCAN and HISS"}, "the_hole's_capture_is": {"not inverted": "HSE06, DD-r²SCAN and HISS"}, "range_of_λ_among_the_hybrids_as_percent_of_its_mean": 16}, "atoms_in_HSE06": {"orbital_that_takes_the_carrier": "By Löwdin's projections at x = 0.5 and one k-point, which can make like atoms differ, it has 59% on O9 (mostly p), 9% on O11 (mostly p) and 8% on O5 (mostly p), and 6% on the half of the atoms that is furthest from the defect.", "bonds_and_near_distances_that_change_most_Å_from_0_to_-1": ["Hf4–O9 2.164 → 2.001", "Hf4–O13 2.121 → 2.260", "Hf2–O9 2.119 → 1.987", "Hf2–O7 2.113 → 2.209", "Hf2–O10 2.080 → 2.165", "O9–Sr1 2.464 → 2.390"], "columns": "atom | place at x = 0, in Å from the defect's middle | move to x = 1, in Å | moments at x = 0 and 1, in μB | Bader charges likewise", "nearest_atoms": ["O1 | 0.77 0.12 -1.26 | 0.00 -0.02 0.01 | 0.00 0.00 | -0.70 -0.69", "F1 | 0.41 0.69 1.05 | -0.05 0.04 -0.01 | 0.00 0.00 | -0.81 -0.81", "Sr1 | -1.18 -0.81 0.21 | -0.01 -0.01 0.03 | 0.01 0.00 | 1.61 1.60", "O2 | 0.97 1.17 -2.23 | -0.01 -0.02 0.01 | 0.00 0.00 | -0.76 -0.76", "Hf1 | 1.73 1.77 -0.20 | -0.01 -0.02 0.01 | 0.00 0.00 | 2.78 2.78", "Hf2 | 1.38 -0.44 2.60 | -0.15 -0.08 0.00 | 0.00 0.00 | 2.76 2.76", "Hf3 | 2.10 -0.60 -2.80 | 0.01 0.00 0.00 | 0.00 0.00 | 2.77 2.76", "O3 | -0.04 -2.63 -0.49 | 0.01 0.01 -0.03 | 0.01 0.00 | -1.34 -1.34", "O4 | -2.05 0.72 -1.29 | 0.00 0.00 0.00 | 0.00 0.00 | -1.39 -1.39", "O5 | -0.04 0.83 3.35 | 0.02 0.10 0.01 | 0.06 0.00 | -1.32 -1.34", "O6 | -2.48 0.73 1.56 | -0.02 0.02 0.00 | 0.00 0.00 | -1.39 -1.39", "O7 | 2.81 0.62 1.46 | -0.05 -0.03 -0.01 | 0.00 0.00 | -1.40 -1.42", "O8 | -2.46 -2.06 -1.47 | 0.00 0.00 -0.01 | 0.00 0.00 | -1.40 -1.40", "O9 | -0.34 -1.65 2.37 | -0.07 0.04 -0.02 | 0.76 0.00 | -0.85 -1.35", "Hf4 | -1.80 -3.15 2.94 | 0.11 0.09 -0.04 | 0.00 0.00 | 2.76 2.75", "O10 | 2.39 0.56 4.12 | -0.04 -0.03 0.00 | 0.00 0.00 | -1.40 -1.41", "O11 | 0.04 -4.06 3.11 | -0.02 -0.12 0.09 | 0.09 0.00 | -1.32 -1.36", "O12 | -0.99 -2.47 4.83 | 0.02 0.00 0.02 | 0.01 0.00 | -1.36 -1.36", "O13 | -2.77 -4.64 4.09 | 0.00 0.00 0.00 | 0.00 0.00 | -1.40 -1.41"]}, "curves_in_HSE06": {"columns": "x | Q in u½Å | the cell's energy in eV above its own minimum, of Sr_Hf–F_i(0) | of Sr_Hf–F_i(-1). Brackets mark a point that the curve leaves out, as one charge's electrons are changing their state there or before it, and a dash one that wasn't obtained.", "points": ["-1.63 | -5.85 | 2.607 | 6.891", "-1.21 | -4.33 | 1.405 | 4.908", "-0.80 | -2.87 | 0.606 | 3.312", "-0.40 | -1.45 | 0.152 | 2.055", "0.00 | 0.00 | 0.000 | 1.065", "0.25 | 0.90 | 0.055 | 0.609", "0.50 | 1.79 | 0.207 | 0.275", "0.75 | 2.69 | (0.402) | 0.070", "1.00 | 3.59 | (0.520) | 0.000", "1.36 | 4.86 | (0.687) | 0.149", "1.71 | 6.14 | (1.130) | 0.612", "2.06 | 7.39 | (1.904) | 1.414", "2.42 | 8.67 | – | 2.617"]}, "host_crystal": {"primitive_cell_Å": ["5.1136 0.0000 -0.0068", "0.0000 5.1816 0.0000", "-0.8647 0.0000 5.2237"], "supercell_matrix": [[-1, 2, -1], [1, 2, 1], [2, -1, -1]], "nearest_image_Å": 12.4, "means_over_directions_in_r²SCAN": {"optical_permittivity": 4.55, "static_permittivity": 17.6, "mean_longitudinal_optical_phonon_meV": 83}, "masses_of_one_band_and_valley_in_HSE06": {"electron": {"density_of_states": 1.6, "harmonic_mean": 1.3}, "hole": {"density_of_states": 3.1, "harmonic_mean": 2.7}}}, "notes_on_the_results": {"notes_with_values_in_HSE06_unless_they_name_another_method": ["The search for starts, in HSE06 or r²SCAN, met a state a little under its own lowest Sr_Hf–F_i(0), at this charge or another, in which the host had rearranged further or another defect had formed. That state wasn't taken as a start.", "The search for starts, in HSE06 or r²SCAN, met a state a little under its own lowest Sr_Hf–F_i(-1), at this charge or another, in which the host had rearranged further or another defect had formed. That state wasn't taken as a start.", "When the lowest Sr_Hf–F_i(0) was given an electron, it relaxed to a state 0.11 eV above the lowest Sr_Hf–F_i(-1).", "In r²SCAN a carrier spread over the cell on relaxing, so there are no values."]}, "run_times": ["HSE06 relaxation and search for lower electronic states in our DFT code, 4 runs (145 atoms): 32 to 65 s each on one H100.", "HSE06 in our DFT code: both charges' relaxations, the points of both curves, and the searches for lower electronic states (145 atoms): 277 s on one H100.", "HSE06 relaxation of the perfect supercell, and band edges in the primitive cell, in our DFT code (144 atoms): 19 s on one H200.", "HSE06 electron–phonon couplings with the band edges in our DFT code (145 atoms): 152 s on one H100.", "DD-r²SCAN in our DFT code: both charges' relaxations, the points of both curves, and the searches for lower electronic states (145 atoms): 399 s on one H100.", "DD-r²SCAN relaxation of the perfect supercell, and band edges in the primitive cell, in our DFT code (144 atoms): 26 s on one H200.", "HISS in our DFT code: both charges' relaxations, the points of both curves, and the searches for lower electronic states (145 atoms): 376 s on one H100.", "HISS relaxation of the perfect supercell, and band edges in the primitive cell, in our DFT code (144 atoms): 49 s on one H200.", "r²SCAN in our DFT code: both charges' relaxations, the points of both curves, and the searches for lower electronic states (145 atoms): 1,128 s on 32 vCPUs (Intel Xeon 6975P-C).", "r²SCAN relaxation of the perfect supercell, and band edges in the primitive cell, in our DFT code (144 atoms): 21 s on 32 vCPUs (AMD EPYC)."]}